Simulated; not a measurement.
{"formula": "Sr3WN4", "space_group": "Pmn2_1", "property": "point defect", "of": {"defect": "La on Sr's site", "site": ["Sr", "4b", 0.2433, 0.3255, 0.4989]}, "method": {"name": "HSE06 supercell at one k-point, with the atoms held where r²SCAN left them after a search in PBEsol, and corrected for its size", "program": "VASP 6.6.1, with our DFT code for the band gap and the permittivities, and pydefect 0.10.1 for the correction"}, "notes": ["Charges from +1 to −1 were calculated, in a supercell of 64 atoms whose images lie 11.4 Å apart. There, at one mean-value k-point, away from Γ, VASP relaxed eleven defect structures with PBEsol, and then, with r²SCAN, the best at each charge that the defect held. A relaxation stops, often at its first step in the second functional, once it is predicted to gain under 4 meV more in the first or 8 meV in the second, and that gain is counted. One that runs out of steps may have up to 50 meV left. The size correction (after Kumagai and Oba) uses a static permittivity of 8.9 to 11.7 by axis. Of two sites it is on the one that is lowest at a charge of +1, by 0.12 eV in PBEsol. Its other charges were started only there, and on another site its levels may differ.", "Only the nearest neighbours are listed, so longer bonds may be left out.", "The remaining notes are on the crystal's structure and ground state.", "The gap in r²SCAN is typically 20 to 30% too narrow, by our tests."], "caution": "Some of these results are doubtful; see the notes after them.", "structure": {"cell": {"a": 7.922, "b": 6.885, "c": 5.69}, "sites": [["Sr", "2a", 0, 0.1437, 0], ["Sr", "4b", 0.2433, 0.3255, 0.4989], ["W", "2a", 0, 0.821, 0.4662], ["N", "2a", 0, 0.0878, 0.5459], ["N", "2a", 0, 0.8161, 0.142], ["N", "4b", 0.2023, 0.692, 0.5525]], "relaxed_in": "r²SCAN", "starting_structure": "a calculated one from the Open Quantum Materials Database"}, "values": {"host_band_gap_eV": 3.13, "stable_charges": [1, 0], "transition_levels": [{"charges": "+1/0", "above_valence_band_eV": null, "below_conduction_band_eV": null}]}, "ground_state": {"method": "r²SCAN", "program": "our DFT code", "energy_above_hull_meV_per_atom": 49, "magnetic_order": "none"}, "notes_on_the_results": {"notes": ["VASP then ran HSE06 on two of the defect's structures and on the perfect cell, with the atoms held. Those are the states that were stable in r²SCAN or might become so, with any other spin that lay lowest in PBEsol but that neither of the two could hold, and the hybrid hasn't tested any other charge. The valence-band top is the perfect cell's highest level, moved by r²SCAN's step from its k-point to the true top, and the gap of 3.1 eV is HSE06's by our DFT code. These values leave out spin–orbit coupling, which hardly changes the ground state's gap.", "A carrier is widely spread in the hybrid. In so small a cell its exchange with itself and the size correction then make its level too deep, so that isn't settled.", "As the Fermi level rises through the gap, the defect's charge goes from +1 to 0. (+1/0) isn't settled, and came out 2.76 eV above the valence-band top and 0.37 eV below the conduction-band bottom. No negative state was found to be stable in the gap.", "Counting from the valence-band top, the study from r²SCAN's energies, in the same gap, has (+1/0) at 2.87 eV.", "At a charge of +1, it has 4 N at 2.33 to 2.46 Å, where Sr had 4 N at 2.40 to 2.58 Å. At a charge of 0, with one unpaired electron and 34% of the atoms' spin on one La and one Sr, it has 4 N at 2.34 to 2.53 Å, where Sr had 4 N at 2.40 to 2.58 Å.", "At a charge of 0 a carrier has a wide orbital, which in so small a cell gains up to 0.11 eV too much by exchange with itself, so it may be bound that much less.", "Where La has a partly filled d or f shell, its levels are less sure, since its structures and spins come from semilocal functionals, and a hybrid too can misplace such a shell. At a charge of −1 the extra electrons spread widely from each of the search's usual starting structures that settled in PBEsol, whose conduction band lies too low. So four distorted starting structures were relaxed again at a k-point where that band lies 0.32 eV higher. None gave a settled structure with those electrons localised in the gap. A DX centre isn't ruled out.", "HSE06 often makes so wide a gap too narrow, by a few tenths of an eV or, in the widest, by over 2 eV, so levels may lie further from one edge or both than is given, and one just inside the true gap may be missed.", "The remaining notes are on the crystal's structure and ground state.", "The crystal lies 49 meV per atom above another structure of this formula, one built by analogy with a form of Sr₃MoN₄, in space group C2/c."], "on_the_method": {"known_error": "Twenty donors' levels were 0.13 eV from measured ones on average, but the eight deeper than 0.1 eV were 0.3 off and the worst 1.2."}}, "run_times": {"this_property": ["Our DFT code, r²SCAN single point (16 atoms, 36 k-points): 10 s on 4 vCPUs (AMD EPYC).", "Our DFT code, HSE06 single point with band energies (16 atoms, 36 k-points, bands at 1 k-point): 65 s on 16 vCPUs (AMD EPYC).", "Our DFT code, r²SCAN single point with band energies (16 atoms, 90 k-points, bands at 4 k-points): 20 s on 4 vCPUs (AMD EPYC).", "Our DFT code, r²SCAN DFPT Γ-point phonons, permittivity and Born charges with their ground state (16 atoms, 48 k-points, further k-points of its own for the field's response): 57 s on 16 vCPUs (AMD EPYC).", "pydefect, finite-size charge corrections, 12 runs: 2 to 3 s each on 4 vCPUs (AMD EPYC), summing to 26 s.", "Its runs, timed or not, include those on the perfect crystal, and the semilocal search for the defect's structures."]}}